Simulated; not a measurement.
{"reaction": "Ni(CO)3(NMe3) → Ni(CO)2(NMe3) + CO", "what": "Loss of CO from tricarbonyl(trimethylamine)nickel as a neutral molecule, in the gas", "ligands": {"CO": "carbonyl", "NMe3": "trimethylamine"}, "about": "Each species is calculated as one uncharged molecule in vacuum, in its lowest form found, whatever its form in a real solid, liquid or vapour. Molecules are chosen to fill series, and some have never been made.", "series": ["Loss of CO from Ni(CO)3Z (Z neutral) as a neutral molecule, in the gas"], "method": {"program": "The DFT code, in Gaussian basis sets, with all electrons and scalar relativity (X2C).", "structures": "Shapes, conformers and spins were searched with the learned potential OrbMol-v2. The lowest few of each spin were then relaxed in PBE0-D3(BJ), which also gave the harmonic vibrations. That used x2c-TZVPPall on C and H, and the energies' basis on other atoms.", "energies": "Single points on those structures, each with a search for lower electronic states, in x2c-TZVPPall (quadruple zeta from K on) with added diffuse functions, and with no counterpoise correction. Open shells are unrestricted, and so is a singlet where that lowers it. Each species has the spin that is lowest in ωB97M-V, which is the main method. ωB97M(2) is a double hybrid.", "CCSD(T)": "On restricted Hartree–Fock orbitals, in x2c-TZVPPall, plus MP2's change on going to x2c-QZVPPall with added diffuse functions. Hf to Hg instead have cc-pwCVTZ-PP and cc-pwCVQZ-PP, with core potentials. The valence is correlated, with any shells just under it, and the rest is frozen. It isn't extrapolated to a complete basis.", "thermal_terms": "An ideal gas at 1 bar, of rigid rotors with PBE0-D3(BJ)'s unscaled harmonic vibrations. The entropy of modes under about 100 cm⁻¹ is damped by Grimme's formula. Only one conformer counts, so entropies and free energies of floppy molecules are rough. All the methods share these terms, and the spin–orbit shift.", "charges_and_bond_orders": "Intrinsic charges and spin populations come from the DFT code's own form of intrinsic atomic orbitals, and bond orders are Wiberg–Mayer indices in similar orbitals.", "spin_orbit_coupling": "Only degenerate radicals' first-order lowering is counted, from their PBE0 orbitals, or for a free atom from the DFT code's built-in PBE atom."}, "check_against_measurements": "On 25 measured binding enthalpies of neutral ligands (mostly CO on transition metals, and amines and ethers on group 13), ωB97M-V is off by a mean of 13 kJ/mol (12%), and misses the marks that were set beforehand. Its changes between like molecules are 52% off, and 23 of the 27 clear ones have the right sign. The other methods' mean errors are PBE0-D3(BJ) 14% (a miss), r²SCAN-D4 17% (a miss), ωB97M(2) 27% (a miss), CCSD(T) 9.9% on 18. CCSD(T)'s leaves out 2 cases with a free Cu atom or opposed spins, withheld by a rule made after this check showed that such values can be far off.", "check_of_the_search": "Of 139 random reactions that were searched again, with 2.5 times the effort and other random starts, 0 of 263 species and 2 of 32 saddles came out over 4 kJ/mol lower. The largest fall in a barrier was 41 kJ/mol (13%). The reaction enthalpies moved by a mean of 0.1 kJ/mol (0.04%). That leaves out 1 whose repeat hadn't ended.", "doubts": ["Some of these results are doubtful; see the notes after them."], "products_less_reactants": {"enthalpy_at_298_K_kJ_per_mol": {"ωB97M-V": 96.6, "PBE0-D3(BJ)": 114.0, "r²SCAN-D4": 139.6, "ωB97M(2)": 141.9, "CCSD(T)": 120.6}, "agreement": "The 5 values agree on its sign. They span 45 kJ/mol, or 47% of ωB97M-V's.", "its_parts_kJ_per_mol": {"ωB97M-V electronic energy": 102.7, "spin–orbit shift": 0.0, "PBE0-D3(BJ) zero-point energy": -8.7, "heating to 298 K": 2.6}, "PBE0-D3(BJ)_entropy_at_298_K_J_per_mol_K": 171, "ωB97M-V_Gibbs_energy_at_1_bar_kJ_per_mol": {"298 K": 46, "500 K": 10, "700 K": -25}, "D3(BJ)_dispersion's_part_of_PBE0's_value_kJ_per_mol": 10.8}, "the_broken_bond_in_PBE0-D3(BJ)": {"ligand": "CO", "distances_Å": {"Ni–C": 1.776}, "bond_order": 0.72, "relaxed_force_constant_N_per_m": 251, "ligand's_intrinsic_charge_e": -0.25, "ligand's_Bader_charge_e": -0.21, "electronic_energy_to_part_the_unrelaxed_fragments_kJ_per_mol": 183, "their_relaxation_afterwards_kJ_per_mol": {"the rest": -62, "the ligand": -2}}, "ceilings_on_the_rate": {"method": "A rough ceiling, as no path was searched: the equilibrium constant, times the rate at which the two products would rejoin if every collision of hard spheres 5 Å across did so, and at most kT/h. A barrier to rejoining, a change of spin or the need to line up makes the real rate lower, perhaps by powers of ten. It's the forward rate alone, in the high-pressure limit, so a small molecule at a reactor's pressure can be far slower, and a surface far faster. The rates aren't checked against measurements, and an error of 10 kJ/mol changes one 8-fold at 300 °C. The methods share their entropies, whose error can be tenfold too, and isn't in the spread.", "200 °C": {"log10_of_the_rate_per_s": {"ωB97M-V": 8.3, "PBE0-D3(BJ)": 6.3, "r²SCAN-D4": 3.5, "ωB97M(2)": 3.3, "CCSD(T)": 5.6}, "spread_across_methods_in_powers_of_ten": 5.0, "in_ωB97M-V": {"set_by": "the products' parting", "ΔH_kJ_per_mol": 95, "log10_of_the_prefactor_of_exp(−ΔH/RT)_per_s": 18.8}}, "300 °C": {"log10_of_the_rate_per_s": {"ωB97M-V": 10.1, "PBE0-D3(BJ)": 8.5, "r²SCAN-D4": 6.2, "ωB97M(2)": 6.0, "CCSD(T)": 7.9}, "spread_across_methods_in_powers_of_ten": 4.1, "in_ωB97M-V": {"set_by": "the products' parting", "ΔH_kJ_per_mol": 94, "log10_of_the_prefactor_of_exp(−ΔH/RT)_per_s": 18.7}}, "400 °C": {"log10_of_the_rate_per_s": {"ωB97M-V": 11.4, "PBE0-D3(BJ)": 10.1, "r²SCAN-D4": 8.1, "ωB97M(2)": 7.9, "CCSD(T)": 9.5}, "spread_across_methods_in_powers_of_ten": 3.5, "in_ωB97M-V": {"set_by": "the products' parting", "ΔH_kJ_per_mol": 93, "log10_of_the_prefactor_of_exp(−ΔH/RT)_per_s": 18.7}}}, "species": [{"species": "Ni(CO)3(NMe3)", "name": "tricarbonyl(trimethylamine)nickel", "formula": "C6H9NNiO3", "spin": "singlet", "starts_relaxed": {"by the learned potential": 24, "by DFT, until clearly higher": 3}, "in_PBE0-D3(BJ)": {"bonds_to_the_centre": [{"ligand": "CO", "count": 3, "distances_Å": {"Ni–C": 1.776}, "bond_order": 0.72, "relaxed_force_constant_N_per_m": 251, "ligand's_intrinsic_charge_e": -0.25}, {"ligand": "NMe3", "count": 1, "distances_Å": {"Ni–N": 2.131}, "bond_order": 0.13, "relaxed_force_constant_N_per_m": 77, "ligand's_intrinsic_charge_e": 0.11}], "angles_degrees": {"C–Ni–C": [112], "C–Ni–N": [106, 107]}, "centre's_charge_e": {"intrinsic": 0.64, "Bader": 0.51}, "dipole_moment_D": 4.5, "highest_filled_level_eV": -6.45, "orbital_gap_eV": 5.32, "zero_point_energy_kJ_per_mol": 386.8, "entropy_at_298_K_J_per_mol_K": 476, "strongest_harmonic_infrared_bands_[cm⁻¹,km/mol]": [[482, 111], [1502, 72], [2091, 2378], [2166, 200], [2998, 216]], "atoms_Å": "Ni 0.000 0.000 0.000; C -1.702 0.314 -0.399; O -2.772 0.577 -0.692; C 0.701 1.290 0.999; O 1.138 2.165 1.585; C 0.975 -0.343 -1.444; O 1.585 -0.497 -2.395; C 1.407 -2.060 1.601; N 0.036 -1.770 1.186; C -0.479 -2.897 0.410; C -0.796 -1.586 2.374; H 1.447 -2.973 2.212; H 1.799 -1.227 2.184; H 2.036 -2.194 0.723; H -1.499 -2.688 0.091; H -0.472 -3.820 1.007; H 0.138 -3.045 -0.476; H -0.788 -2.489 3.002; H -1.821 -1.373 2.075; H -0.423 -0.746 2.957"}}, {"species": "Ni(CO)2(NMe3)", "name": "dicarbonyl(trimethylamine)nickel", "formula": "C5H9NNiO2", "spin": "singlet", "starts_relaxed": {"by the learned potential": 24, "by DFT, until clearly higher": 2}, "in_PBE0-D3(BJ)": {"bonds_to_the_centre": [{"ligand": "CO", "count": 2, "distances_Å": {"Ni–C": 1.738}, "bond_order": 0.9, "relaxed_force_constant_N_per_m": 300, "ligand's_intrinsic_charge_e": -0.26}, {"ligand": "NMe3", "count": 1, "distances_Å": {"Ni–N": 2.056}, "bond_order": 0.18, "relaxed_force_constant_N_per_m": 104, "ligand's_intrinsic_charge_e": 0.1}], "angles_degrees": {"C–Ni–C": [122], "C–Ni–N": [119, 120]}, "centre's_charge_e": {"intrinsic": 0.42, "Bader": 0.44}, "dipole_moment_D": 5.37, "highest_filled_level_eV": -5.99, "orbital_gap_eV": 4.59, "zero_point_energy_kJ_per_mol": 364.7, "entropy_at_298_K_J_per_mol_K": 449, "strongest_harmonic_infrared_bands_[cm⁻¹,km/mol]": [[532, 62], [1502, 71], [2055, 1595], [2130, 405], [2997, 205]], "atoms_Å": "Ni 0.000 0.000 0.000; C 0.587 0.011 -1.636; O 1.011 0.134 -2.692; C 0.180 1.379 1.042; O 0.359 2.343 1.635; C -1.963 -1.355 1.690; N -0.899 -1.693 0.743; C -1.456 -2.526 -0.324; C 0.155 -2.433 1.437; H -2.423 -2.265 2.102; H -2.731 -0.770 1.185; H -1.552 -0.760 2.503; H -2.217 -1.966 -0.866; H -1.911 -3.438 0.088; H -0.667 -2.801 -1.022; H -0.239 -3.364 1.869; H 0.952 -2.680 0.737; H 0.567 -1.819 2.237"}}, {"species": "CO", "name": "carbon monoxide", "formula": "CO", "smiles": "[C-]#[O+]", "spin": "singlet"}], "notes_on_the_results": {"doubts": ["The DFT code warned of Ni(CO)3(NMe3) in CCSD(T) (failed full ci check), so that method's value is less sure."]}, "run_times": ["search over shapes, conformers and spins, with the learned potential OrbMol-v2, 3 runs (2 to 20 atoms): 11 to 59 s each on 4 vCPUs (AMD EPYC, Intel Xeon).", "PBE0-D3(BJ) relaxations and vibrations, in the DFT code, 2 runs (18 to 20 atoms): 344 to 474 s each on 8 vCPUs (AMD EPYC).", "single points in four functionals, with PBE0's charges and bond orders, in the DFT code, 2 runs (18 to 20 atoms): 145 to 157 s each on 8 vCPUs (AMD EPYC).", "PBE0-D3(BJ) relaxations and vibrations, in the DFT code (2 atoms): 6 s on 4 vCPUs (AMD EPYC).", "single points in four functionals, with PBE0's charges and bond orders, in the DFT code (2 atoms): 9 s on 4 vCPUs (AMD EPYC).", "CCSD(T) in a triple-zeta basis, and MP2 in a quadruple-zeta one, in the DFT code (20 atoms): 31 s on one H200.", "CCSD(T) in a triple-zeta basis, and MP2 in a quadruple-zeta one, in the DFT code (18 atoms): 784 s on 16 vCPUs (AMD EPYC).", "CCSD(T) in a triple-zeta basis, and MP2 in a quadruple-zeta one, in the DFT code (2 atoms): 3 s on 4 vCPUs (AMD EPYC).", "PBE0-D3(BJ) single points of the two unrelaxed fragments, in the DFT code (18 atoms): 32 s on 8 vCPUs (AMD EPYC)."]}